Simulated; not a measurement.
{"step": "La–O + H₂O → La–OH + H–O", "site": "one of the stack's own La–O bonds", "place": "0.1 Å into the amorphous SiO₂ from interface 1, amorphous La₂O₃ under amorphous SiO₂", "stack": "amorphous La₂O₃ on amorphous SiO₂", "series": ["the reactions of one bond (at La5–O180, one of the stack's own La–O bonds) in a stack of amorphous La₂O₃ on amorphous SiO₂, by the reagent", "the step X–Y + H₂O → X–OH + H–Y (X and Y are the bond's own atoms), at the bonds of one interface in a stack of amorphous La₂O₃ on amorphous SiO₂, at interface 1, amorphous La₂O₃ under amorphous SiO₂"], "model": "The clean cell has 195 atoms and is 11.0 × 11.0 Å in the plane. It repeats 13 Å of amorphous La₂O₃ and 13 Å of amorphous SiO₂, with no vacuum. The periodic stack has 13 Å of amorphous La₂O₃ and 13 Å of amorphous SiO₂, with two abrupt interfaces and no hydrogen. Both glasses were melted and quenched together, with walls to keep their cations from mixing, on the learned potential NEP89, and then annealed on the learned potential PET-MAD, while a restraint kept the layers from polarising along the normal. This one was chosen from 8 that r²SCAN relaxed, by their energies, gaps, built-in fields and odd coordinations. r²SCAN aged it by keeping whichever of 280 local disturbances lowered it, and relaxed its atoms and its period at a fixed area. It is one model of many possible local structures.", "method": "Plane-wave PAW DFT in our DFT code, with waves that fade out about a cutoff of 510 eV and end at 561, the one k-point (¼, ¼, ¼) and 0.01 eV of Gaussian smearing. A model of springs sketched routes for this step, with its possible partners and the sides from which they meet. PET-MAD and another learned potential followed those, and proposed 2 routes. The meta-GGA r²SCAN took a single point at each one's top, and relaxed the ends of each, with all atoms free in a fixed lattice. It ran a climbing-image nudged elastic band of five inner images on 1 of them. The screened hybrid HSE06 then relaxed that route's ends and band again. The values in the double range-separated hybrid HISS are single points on HSE06's structures. The values in r²SCAN+rVV10 and the GGA RPBE are single points on r²SCAN's structures. The periodic images of each stage's fitted dipole are removed by this study's own model of layered dielectrics. Every functional's start, top and end were solved with a search for lower electronic states. This is one step at one site of one model, and another mechanism can be lower. The energies have no vibrations, tunnelling or temperature.", "known_errors": "Against 10 measured activation energies of H₂'s reaction with dangling bonds and of the H's loss, with zero-point terms, HSE06 was 0.35 eV off on average (16% of their size). That missed our marks, but beat predicting no change between like cases. The others' mean misses were: HISS 0.36 eV (17%), r²SCAN 0.39 eV (18%). At the Si and Ge of a channel, its barriers counted from H₂ in the gas were on average 0.33 eV too low (21%), and its energies to free an H atom 0.48 eV too high (18%). Some of the measured barriers count from H₂ dissolved in the oxide, which could move that first error by 0.1 eV (6%) either way. Those are all in Si, SiGe, SiC or SiO₂, and no other material's, passivant's or step's energy was checked. In 162 cases drawn at random, a wider search from another seed found a top over 0.1 eV lower in r²SCAN for 11, by up to 1.05 eV (65% of its barrier). In 124 cases, VASP's r²SCAN barrier on the same structures differed by 0.01 eV on average (0.9%).", "notes": ["In HSE06 and r²SCAN the step between the relaxed ends differs from its name, as Si125–O196 also forms.", "In r²SCAN the program warned that an end may lie above its minimum, which would make the barrier from it too low."], "conventions": "The reaction energy is the end's less the start's. Each is this route's own local minimum, with the reactants or the products side by side, and their lowest form can lie well under it. Atoms keep their numbers in the clean stack, but for added ones and the site's own H, which follow those, and z runs across the layers. Each near atom is given in one periodic image, so a bond may cross the cell's edge. An IAO charge is an atom's charge in our DFT code's intrinsic atomic orbitals.", "bonds_in_HSE06": {"broken": ["O196–H198"], "formed": ["Si125–O196", "O180–H198"]}, "barrier_eV": {"HSE06": 2.78, "HISS": 2.89, "r²SCAN": 2.72, "r²SCAN+rVV10": 2.7, "RPBE": 2.55}, "reverse_barrier_eV": {"HSE06": 0.21, "HISS": 0.2, "r²SCAN": 0.16, "r²SCAN+rVV10": 0.16, "RPBE": 0.12}, "reaction_energy_eV": {"HSE06": 2.57, "HISS": 2.69, "r²SCAN": 2.56, "r²SCAN+rVV10": 2.54, "RPBE": 2.43}, "eV over the neutral site alone and H₂O in the gas": {"start": {"HSE06": -0.51, "HISS": -0.61, "r²SCAN": -0.73, "r²SCAN+rVV10": -0.94, "RPBE": 0.01}, "top": {"HSE06": 2.27, "HISS": 2.28, "r²SCAN": 1.99, "r²SCAN+rVV10": 1.76, "RPBE": 2.56}, "end": {"HSE06": 2.06, "HISS": 2.08, "r²SCAN": 1.83, "r²SCAN+rVV10": 1.6, "RPBE": 2.44}}, "agreement_of_the_functionals": {"spread_of_the_barrier": "0.34 eV, or 12% of HSE06's barrier", "all_give_the_reaction_energy_one_sign": true}, "paths": {"HSE06": {"distance_along_it_angstrom": [0.0, 0.86, 1.78, 2.59, 3.43, 4.41, 5.15], "uncorrected_energy_eV": [0.0, 0.1, 0.3, 1.51, 2.38, 2.78, 2.58], "lengths_angstrom": {"La5–O180": [2.82, 2.89, 3.06, 3.16, 3.13, 3.11, 3.13], "La5–O196": [2.59, 2.59, 2.55, 2.34, 2.22, 2.24, 2.41], "Si125–O196": [3.22, 3.48, 3.72, 3.62, 3.19, 2.33, 1.82], "O180–H198": [2.93, 2.45, 1.94, 1.21, 0.98, 0.97, 0.97], "O196–H198": [0.96, 0.96, 0.96, 1.27, 2.21, 3.26, 3.84]}}, "r²SCAN": {"distance_along_it_angstrom": [0.0, 0.65, 1.56, 2.46, 3.23, 4.18, 5.22], "uncorrected_energy_eV": [0.0, 0.04, 0.23, 1.15, 2.21, 2.72, 2.56], "lengths_angstrom": {"La5–O180": [2.82, 2.84, 2.98, 3.15, 3.13, 3.09, 3.12], "La5–O196": [2.6, 2.6, 2.55, 2.37, 2.24, 2.27, 2.42], "Si125–O196": [3.21, 3.32, 3.54, 3.53, 3.15, 2.28, 1.83], "O180–H198": [2.94, 2.65, 2.12, 1.37, 1.0, 0.97, 0.97], "O196–H198": [0.97, 0.97, 0.97, 1.13, 2.0, 2.98, 3.75]}}}, "hydrogen's_vibrations_in_r²SCAN": {"moving_atoms_with_all_others_held": ["H198"], "harmonic_modes_per_cm": {"start": [516, 1135, 3620], "top": [363, 1105, 3560], "end": [531, 1091, 3540]}, "note": "The top's unstable mode needs atoms that are held here, so it isn't among these, and the top's zero-point term keeps a mode too many.", "zero_point_energy_to_add_eV": {"barrier": {"H": -0.015, "D": -0.011}, "reverse_barrier": {"H": -0.008, "D": -0.006}, "reaction_energy": {"H": -0.007, "D": -0.005}}}, "rates": {"about": "Estimates as (kT/h) exp(−barrier/kT), with any zero-point term above, and with no entropy or tunnelling. They are for atoms that already lie as at that end, so the supply of a reactant isn't in them. A barrier under 0.15 eV has none, nor has a path with no top between its ends, or an end that is held or that lies over a dip. The isotope ratio is from the harmonic partition functions of the modes above. An error of 0.1 eV is a factor of 18 at 125 °C, and of 6 at 400 °C.", "forward at 125 °C": {"log10_per_second": {"HSE06": -22.1, "HISS": -23.5, "r²SCAN": -21.3, "r²SCAN+rVV10": -21.1, "RPBE": -19.2}, "spread_in_decades": 4.3, "rate_over_that_with_D_for_every_moving_H": 1.1}, "forward at 400 °C": {"log10_per_second": {"HSE06": -7.6, "HISS": -8.4, "r²SCAN": -7.1, "r²SCAN+rVV10": -7.0, "RPBE": -5.8}, "spread_in_decades": 2.6, "rate_over_that_with_D_for_every_moving_H": 1.0}, "reverse at 125 °C": {"log10_per_second": {"HSE06": 10.4, "HISS": 10.5, "r²SCAN": 11.0, "r²SCAN+rVV10": 11.0}, "spread_in_decades": 0.6, "rate_over_that_with_D_for_every_moving_H": 1.0}, "reverse at 400 °C": {"log10_per_second": {"HSE06": 11.6, "HISS": 11.7, "r²SCAN": 12.0, "r²SCAN+rVV10": 12.0}, "spread_in_decades": 0.4, "rate_over_that_with_D_for_every_moving_H": 1.0}}, "electrons_in_HSE06": {"gap of amorphous La₂O₃, eV": 4.72, "start": {"iao_charges": {"O196": -0.71, "H197": 0.4, "H198": 0.4, "La5": 1.18, "O180": -0.9}}, "top": {"iao_charges": {"O196": -0.8, "H197": 0.37, "H198": 0.45, "La5": 1.12, "O180": -0.74}, "localised orbitals over the valence edge of amorphous La₂O₃": [{"eV": -0.15, "spin": "both", "filling": 1.0, "largest_shares": {"O196": 0.18, "O190": 0.11, "O55": 0.04, "O195": 0.04}}]}, "end": {"iao_charges": {"O196": -0.79, "H197": 0.39, "H198": 0.45, "La5": 1.14, "O180": -0.75}}}, "ends_in_HSE06": {"start": [{"atom": "O196", "bonds_angstrom": {"H198": 0.964, "H197": 0.965, "La5": 2.595}, "bond_angles_degrees": [106.1, 108.3, 127.4]}, {"atom": "H197", "bonds_angstrom": {"O196": 0.965}}, {"atom": "H198", "bonds_angstrom": {"O196": 0.964}}, {"atom": "La5", "bonds_angstrom": {"O190": 2.288, "O48": 2.307, "O186": 2.341, "O181": 2.566, "O196": 2.595, "O54": 2.673, "O180": 2.821}}, {"atom": "O180", "bonds_angstrom": {"Si107": 1.636, "Si94": 1.656, "La5": 2.821}, "bond_angles_degrees": [96.9, 109.3, 137.4]}], "end": [{"atom": "O196", "bonds_angstrom": {"H197": 0.96, "Si125": 1.822, "La5": 2.407}, "bond_angles_degrees": [100.2, 112.9, 144.3]}, {"atom": "H197", "bonds_angstrom": {"O196": 0.96}}, {"atom": "H198", "bonds_angstrom": {"O180": 0.971}}, {"atom": "La5", "bonds_angstrom": {"O48": 2.298, "O190": 2.312, "O186": 2.318, "O196": 2.407, "O181": 2.528, "O54": 2.668, "O180": 3.127}}, {"atom": "O180", "bonds_angstrom": {"H198": 0.971, "Si107": 1.789, "Si94": 1.817, "La5": 3.127}, "bond_angles_degrees": [89.5, 101.7, 107.3, 109.4, 115.6, 131.7]}]}, "near_atoms_in_HSE06_angstrom": {"start": {"H198": [-2.25, -0.78, 0.91], "O180": [-0.16, -0.5, -1.13], "Si107": [-0.03, -2.1, -0.79], "Si94": [0.6, 0.6, -2.11], "O185": [1.31, -2.24, 0.14], "O151": [1.22, 1.87, -1.34], "O38": [-1.44, -2.39, -0.01], "O145": [0.92, 2.22, 1.71], "O54": [-0.62, 1.24, -2.98], "O196": [-2.64, 0.06, 0.63], "O166": [1.73, -0.16, -2.96], "O43": [-1.57, 1.85, 2.64], "La5": [-2.79, 0.07, -1.96], "O64": [0.07, -3.05, -2.06], "H197": [-3.35, 0.24, 1.26], "O181": [-2.84, 2.57, -1.38], "Si102": [-2.72, -3.42, -0.05], "O190": [-2.12, -1.34, -3.63], "Si123": [-2.34, 1.02, 3.77], "O183": [-3.92, -2.55, 0.65], "O77": [-3.75, 0.41, 3.25], "O165": [5.24, -0.52, 0.74], "O186": [-4.76, -1.14, -1.57], "Si125": [-5.17, -1.8, -0.13], "O48": [-3.65, 1.15, -3.8], "O78": [-5.0, 1.92, 0.13]}, "top, those over 0.1 Å from the start": {"H198": [0.0, 0.0, 0.0], "O180": [-0.01, -0.41, -0.88], "Si107": [0.05, -2.18, -0.73], "Si94": [0.66, 0.73, -2.11], "O151": [1.25, 1.96, -1.29], "O38": [-1.35, -2.47, -0.02], "O54": [-0.65, 1.25, -2.87], "O196": [-3.25, -0.26, 0.25], "O43": [-1.62, 1.75, 2.51], "La5": [-2.89, 0.15, -1.92], "O64": [0.22, -2.86, -2.13], "H197": [-3.44, -0.07, 1.16], "O183": [-3.95, -2.7, 0.59], "O165": [5.15, -0.5, 0.66], "O186": [-4.81, -1.17, -1.74], "Si125": [-5.03, -1.69, -0.19], "O78": [-5.11, 2.04, 0.11]}, "end, those over 0.1 Å from the start": {"H198": [0.21, 0.03, 0.01], "O180": [0.01, -0.36, -0.86], "Si107": [0.03, -2.15, -0.72], "Si94": [0.67, 0.76, -2.12], "O185": [1.33, -2.21, 0.23], "O151": [1.25, 1.99, -1.3], "O54": [-0.65, 1.28, -2.88], "O196": [-3.59, -0.52, 0.26], "O43": [-1.62, 1.71, 2.49], "La5": [-2.88, 0.16, -1.94], "O64": [0.23, -2.83, -2.12], "H197": [-3.58, -0.27, 1.19], "Si102": [-2.66, -3.5, -0.1], "O190": [-2.06, -1.25, -3.58], "O183": [-4.0, -2.88, 0.54], "O77": [-3.75, 0.3, 3.23], "O165": [4.98, -0.53, 0.59], "O186": [-4.78, -1.16, -1.78], "Si125": [-4.96, -1.64, -0.17], "O78": [-5.09, 2.01, 0.13]}}, "other_routes_in_r²SCAN": ["Its end relaxed to the start's bonds, or most of the way."], "run_times": ["r²SCAN relaxation in our DFT code (195 atoms): 94 s on 16 vCPUs (AMD EPYC).", "r²SCAN single point with a search for lower states in our DFT code, 4 runs (195 to 198 atoms): 114 to 370 s each on 16 vCPUs (AMD EPYC, Intel Xeon, Intel Xeon 6975P-C).", "sketches of the reaction's routes from a model of springs: 5 s on 2 vCPUs (AMD EPYC).", "searches for saddles and their ends with a learned potential, and not DFT (198 atoms): 54 s on one shared H100.", "r²SCAN single point in our DFT code, 2 runs (198 atoms): 90 to 117 s each on 16 vCPUs (Intel Xeon).", "r²SCAN relaxation of a reaction's end in our DFT code, 4 runs (198 atoms): 113 to 541 s each on 16 vCPUs (AMD EPYC, Intel Xeon).", "search of the reaction's routes with the learned potential PET-MAD (198 atoms): 594 s on 16 vCPUs (Intel Xeon).", "r²SCAN elastic band in our DFT code (198 atoms): 1,142 s on 16 vCPUs (AMD EPYC).", "HSE06 relaxation in our DFT code (195 atoms): 438 s on 16 vCPUs (AMD EPYC).", "HSE06 single point with a search for lower states in our DFT code (195 atoms): 28 s on one H200.", "HSE06 relaxation of a reaction's end in our DFT code, 2 runs (198 atoms): 520 to 530 s each on 16 vCPUs (AMD EPYC, Intel Xeon 6975P-C).", "HSE06 elastic band in our DFT code (198 atoms): 2,326 s on 32 vCPUs (AMD EPYC).", "HSE06 single point with a search for lower states in our DFT code, 3 runs (198 atoms): 992 to 1,246 s each on 32 vCPUs (Intel Xeon).", "HISS single point with a search for lower states in our DFT code, 3 runs (198 atoms): 673 to 1,129 s each on 32 vCPUs (Intel Xeon).", "HISS single point with a search for lower states in our DFT code (195 atoms): 43 s on one H200.", "RPBE single point with a search for lower states in our DFT code, 4 runs (195 to 198 atoms): 129 to 195 s each on 16 vCPUs (AMD EPYC 9755, Intel Xeon, Intel Xeon 6975P-C).", "r²SCAN+rVV10 single point with a search for lower states in our DFT code, 4 runs (195 to 198 atoms): 189 to 401 s each on 16 vCPUs (AMD EPYC 9755, Intel Xeon).", "r²SCAN displacements of hydrogen in our DFT code, 3 runs (198 atoms): 190 to 320 s each on 16 vCPUs (AMD EPYC, Intel Xeon, Intel Xeon 6975P-C)."]}